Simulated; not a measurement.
{"formula": "MnRh4Zn2Ge", "space_group": "P4/mmm", "property": "magnetic moments under pressure", "method": {"name": "r²SCAN, from cells of slightly less and more volume with the shape and atoms relaxed, at 0 K", "program": "dft", "known_error": "In our tests of r²SCAN on three strongly magnetic metals, the net moment's fall with pressure was within 12% of the measured one in two of them, but three times too small in YFe₂, and in 29 crystals whose d ln m/d ln V was 1 or more, another meta-GGA found no magnetic order in half, and typically differed by a factor of two in the rest."}, "notes": ["The remaining notes are on the crystal's structure and ground state.", "r²SCAN can give a metal moments that are too large, or that the real one lacks, and can choose the wrong order."], "structure": {"cell": {"a": 4.232, "c": 6.03}, "sites": [["Mn", "1a", 0, 0, 0], ["Rh", "4i", 0, 0.5, 0.2586], ["Zn", "1b", 0, 0, 0.5], ["Zn", "1c", 0.5, 0.5, 0], ["Ge", "1d", 0.5, 0.5, 0.5]], "relaxed_in": "r²SCAN", "starting_structure": "a calculated one from the Open Quantum Materials Database"}, "values": {"log_moment_slope_with_log_volume": 0.45, "hydrostatic_bulk_modulus_GPa": 197}, "ground_state": {"method": "r²SCAN", "program": "dft", "energy_above_hull_meV_per_atom": 10, "magnetic_order": "antiferromagnetic"}, "notes_on_the_results": {"notes": ["With 2% less and more volume (steps of 0.02 in ln V), and the shape and atoms relaxed, in the same magnetic order, the pressure changes by +4.14 and −3.75 GPa, which is a bulk modulus of 197 GPa. Each 1% of volume changes a by 0.32% and c by 0.36%.", "The integral of the spin density's size, which is 0.58 μB per atom, changes by −0.91% when squeezed and by +0.89% when stretched, so d ln m/d ln V is 0.45."]}, "run_times": {"this_property": ["r²SCAN relaxation in a fixed cell, 6 runs (16 atoms, 400 k-points, spin-polarised): from 33 s (2 steps) to 66 s (3 steps) on 16 vCPUs, summing to 4.7 min."]}}